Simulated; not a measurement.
{"formula": "TmNi2P2", "space_group": "I4/mmm", "property": "relaxed structure and formation energy", "method": {"name": "r²SCAN", "program": "our DFT code", "known_error": "On compounds of trivalent lanthanides with 4f in the core in our tests, it missed measured volumes by 1.5% and five formation enthalpies by 0.1 eV per atom on average. Its competing phases and elements may have used one too. Put on one zero, their energies agreed within 0.13 meV per atom in nine of ten, but about one magnetic run in fifty ended in another state."}, "notes": ["A learned potential took the relaxation's first steps, and DFT finished it. No distortion of lower symmetry was looked for, except any that an order of spins or orbitals brings, so the crystal may be unstable against one.", "The hull is built from a list of measured and predicted phases of these elements, in the same method. Most of those were relaxed by a learned potential and then loosely by DFT, which in a few left the potential's cell as it was.", "The states at the Fermi level are averaged over about 0.1 eV.", "Our list of phases has no other structure of this formula, so none was compared.", "Tm is calculated as trivalent, with its 4f electrons held in the core, so their moment and levels are left out. Its PAW file is pslibrary's, regenerated with an added f projector that was set by agreement with VASP."], "structure": {"cell": {"a": 3.828, "c": 9.248}, "sites": [["Tm", "2a", 0, 0, 0], ["Ni", "4d", 0, 0.5, 0.25], ["P", "4e", 0, 0, 0.3773]], "relaxed_in": "r²SCAN", "before_relaxation": {"source": "a calculated one from the Materials Project", "space_group": "I4/mmm", "cell": {"a": 3.825, "c": 9.252}, "sites": [["Tm", "2a", 0, 0, 0], ["Ni", "4d", 0, 0.5, 0.25], ["P", "4e", 0, 0, 0.378]]}}, "values": {"formation_energy_eV_per_atom": -1.086, "energy_above_hull_meV_per_atom": 0, "band_gap_eV": 0.0, "states_at_fermi_level_per_eV_per_atom": 0.28, "unenhanced_sommerfeld_coefficient_mJ_per_K2_per_mol_of_atoms": 0.65, "density_g_per_cm3": 8.53, "volume_Å3_per_atom": 13.55, "magnetic_order_without_4f_moments": "none", "dimensions_of_bonding": 3, "is_polar": false, "nearest_neighbours_Å": {"Ni–P": 2.25, "Tm–P": 2.94}, "neighbours": {"Tm": "8 P at 2.94 Å and 8 Ni at 3.00 Å [2 more P at 3.49 Å]", "Ni": "4 P at 2.25 Å, 4 Ni at 2.71 Å and 4 Tm at 3.00 Å [NiP₄ tetrahedron, angles 106 to 117°]", "P": "4 Ni at 2.25 Å, 1 P at 2.27 Å and 4 Tm at 2.94 Å"}, "shortest_distances_of_other_pairs_Å": {"Tm–Tm": 3.83}, "lowest_mixture_of_other_formulas": [{"formula": "Tm2Ni3P4", "space_group": "P-4m2", "share_of_atoms": 0.568, "formation_energy_eV_per_atom": -1.126, "structure_is_by_analogy": true}, {"formula": "Tm6Ni20P13", "space_group": "P-6", "share_of_atoms": 0.41, "formation_energy_eV_per_atom": -0.981, "structure_is_by_analogy": true}, {"formula": "TmP", "space_group": "Fm-3m", "share_of_atoms": 0.021, "formation_energy_eV_per_atom": -1.857, "structure_is_from": "the Materials Project"}], "energy_above_that_mixture_meV_per_atom": -5}, "notes_on_the_results": {"notes": ["The formation energy is relative to hcp Tm (with weak ferromagnetic 5d moments in r²SCAN; another order or stacking of that metal may lie slightly lower), ferromagnetic fcc Ni and black P (measured enthalpies start from red P or else from white P, which lies higher).", "The relaxed crystal is itself among the listed phases, one from the Materials Project, and the Materials Project or the COD lists a sample in its space group.", "Formation energies here have false steps from one lanthanide to the next. The energy above the hull mostly cancels these steps. These calculations overstate the lanthanides' contraction. In our r²SCAN tests against measured cells, insulators' volumes were typically 2% too large with Pr or Nd and 1 to 2% too small with Dy to Tm, against 0.5% too large with Y, La or Lu.", "No lower state came from starting with parallel spins."]}, "run_times": {"relaxation_and_ground_state": ["The learned potential PET-OMat, first guess at the structure, which DFT may not use (5 atoms): 10 s on 4 vCPUs (Intel Xeon).", "Our DFT code, r²SCAN single point, 5 runs (5 atoms): from 5 s (512 k-points, light settings) to 10 s (1,600 k-points) on 4 vCPUs (AMD EPYC), summing to 37 s.", "Our DFT code, r²SCAN relaxation (5 atoms, 576 k-points, 5 steps): 11 s on 4 vCPUs (AMD EPYC).", "Our DFT code, r²SCAN relaxation (5 atoms, 1,600 k-points, 4 steps): 6 s on 16 vCPUs (AMD EPYC).", "Our DFT code, r²SCAN single point with band energies (5 atoms, 600 k-points, bands at 284 k-points): 12 s on 4 vCPUs (AMD EPYC).", "Together these used 6.3 vCPU-minutes."]}}